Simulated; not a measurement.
{"formula": "CaRh2GeSi", "space_group": "P4/nmm", "property": "orbital make-up of the electronic states", "method": {"name": "r²SCAN, with Löwdin's projections of the states", "program": "our DFT code", "known_error": "In our tests on 61 crystals, our DFT code and VASP agreed within 0.05 eV on a centre and 1 point on a share nine times in ten, but another choice of orbitals often changes a share by 10 to 60% of itself, and typically moves a centre by 0.1 eV, or by 0.3 for an early metal's d and 0.7 for a metal's p."}, "notes": ["Our DFT code projects the states on free atoms' orbitals, made orthogonal by Löwdin's method, and our own script averages over energy, so counts and shares are approximate.", "A shell's centre is the mean energy of the middle 80% of its filled states, over all its element's atoms, and its marks are the means around their 10% and 90% points. Its count includes its share of the bonds, so a formally empty shell has one too.", "Energies are from the Fermi level, and states are counted down to −12 eV, or −17 for Ge 4s, Ge 4p and Si 3p. A shell may have gaps between its marks, so its centre is a mean and needn't be a level. Weight in a distant band can pull a mark far out, and the centre too.", "Densities of states are of both spins, and are converged to about 5%, except beside narrow peaks and in dips. Those at the Fermi level are averaged over about 0.1 eV, so beside a steep edge they take in its tail.", "The rest of the states lies in shells that aren't named, such as most elements' outer s, or in no orbital, as between the atoms. Most metals' empty p shells aren't projected on, so their neighbours' counts and shares take in part of that weight.", "The empty d shell of Ca is projected on for the shares, and not for the counts.", "The d shell of Ca is wide enough to take in part of the neighbours' states, so its weight at the Fermi level can be too high."], "structure": {"origin_choice": 2, "cell": {"a": 4.183, "c": 9.791}, "sites": [["Ca", "2c", 0.25, 0.25, 0.2499], ["Rh", "2a", 0.75, 0.25, 0], ["Rh", "2c", 0.25, 0.25, 0.6374], ["Ge", "2b", 0.75, 0.25, 0.5], ["Si", "2c", 0.25, 0.25, 0.8786]], "relaxed_in": "r²SCAN", "starting_structure": "a calculated one from the Open Quantum Materials Database"}, "values": {"filled_shells": {"Rh 4d": {"electrons_per_atom": 8.5, "centre_eV": -3.14, "lower_mark_eV": -5.3, "upper_mark_eV": -1.5}, "Ge 4s": {"electrons_per_atom": 1.4, "centre_eV": -9.23, "lower_mark_eV": -11.3, "upper_mark_eV": -3.8}, "Ge 4p": {"electrons_per_atom": 2.9, "centre_eV": -3.69, "lower_mark_eV": -7.3, "upper_mark_eV": -0.6}, "Si 3p": {"electrons_per_atom": 2.9, "centre_eV": -3.88, "lower_mark_eV": -5.5, "upper_mark_eV": -1.0}}, "states_at_the_fermi_level_per_eV_per_atom": 0.4, "mean_states_per_eV_per_atom_in_ranges_from_the_fermi_level": {"−1.5 to 0 eV": 0.41, "−0.3 to 0 eV": 0.37, "0 to 0.3 eV": 0.45, "0 to 1.5 eV": 0.48}, "shares_at_the_fermi_level_percent": {"Rh 4d": 35, "Ge 4p": 22, "Ca 3d": 17, "Si 3p": 14, "Ge 4s": 2, "the rest": 10}, "states_at_the_fermi_level_per_eV_per_atom_of_its_element": {"Ca 3d": 0.34, "Rh 4d": 0.35, "Ge 4s": 0.04, "Ge 4p": 0.45, "Si 3p": 0.29}}, "ground_state": {"method": "r²SCAN", "program": "our DFT code", "energy_above_hull_meV_per_atom": 73, "magnetic_order": "none"}, "notes_on_the_results": {"notes": ["Within 1.5 eV of the Fermi level the density of states, per eV and atom and averaged over about 0.1 eV, is highest (0.58) at +0.65 eV. Within 1.5 eV of the Fermi level it is lowest (0.34) at the lower end of that range.", "The remaining notes are on the crystal's structure and ground state.", "The crystal lies 73 meV per atom above another structure of this formula, one from OQMD in space group I4mm."]}, "run_times": {"this_property": ["Our DFT code, r²SCAN single point with density of states, 2 runs (10 atoms, 324 k-points, 1,792-point k-mesh for the density of states): 20 to 29 s each on 16 vCPUs (Intel Xeon).", "Of these, the runs added for the analysis of the shells (methods run: r²SCAN) used 7.7 vCPU-minutes.", "Of these, the runs added for the analysis of the Fermi level (methods run: r²SCAN) used 5.3 vCPU-minutes.", "A calculation may also rest on runs that weren't added for it."]}}